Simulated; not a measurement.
{"formula": "C16H36Ag2N4O5", "space_group": "C2", "property": "refractive index and optical absorption", "method": {"name": "r²SCAN+rVV10 by independent particles, moved to HSE06's gap, without excitons, local fields, phonons or spin–orbit coupling", "program": "dft", "known_error": "In our tests on 54 crystals with direct gaps over 1.2 eV, it missed the refractive index measured below the gap by 3% on average, while Abbe numbers were about a quarter too high, and absorption near the edge was often only half the measured."}, "notes": ["Local fields would lower the index and the absorption most for light polarised perpendicular to its chains.", "Coordinates of k are in the reciprocal axes of the conventional cell.", "The remaining notes are on the crystal's structure and ground state.", "r²SCAN+rVV10 puts Cu's and Ag's filled d levels too high, so such a compound's gap is typically 0.6 to 1.1 eV too narrow, and can close."], "values": {"refractive_index_at_long_wavelengths": 1.61, "electronic_permittivity": 2.59, "refractive_index_at_589_nm": 1.63, "refractive_index_at_589_nm_by_polarisation": {"at 8° from c": 1.59, "along b": 1.64, "nearly perpendicular to the bc plane": 1.65}, "birefringence_at_long_wavelengths": 0.05, "birefringence_at_589_nm": 0.054, "abbe_number": 53, "onset_of_direct_absorption_at_1_per_μm_eV": 5.65, "onset_above_band_gap_eV": 0.27, "onset_of_direct_absorption_at_10_per_μm_eV": 6.51, "direct_absorption_at_589_nm_per_μm": 0, "efficiency_of_an_ideal_solar_cell_0.5_μm_thick_by_direct_absorption_percent": 0.0}, "structure": {"cell": {"a": 19.713, "b": 5.146, "c": 13.553, "beta": 128.69}, "sites": [["Ag", "4c", 0.1675, -0.0044, 0.0795], ["C", "4c", 0.0065, 0.5055, 0.272], ["C", "4c", 0.0358, 0.2846, 0.8228], ["C", "4c", 0.1046, 0.0116, 0.5427], ["C", "4c", 0.1433, 0.1462, 0.6682], ["C", "4c", 0.172, 0.9889, 0.5221], ["C", "4c", 0.2087, 0.4789, 0.2439], ["C", "4c", 0.2246, 0.0069, 0.778], ["C", "4c", 0.2479, 0.3439, 0.3687], ["O", "2a", 0, 0.7914, 0], ["O", "4c", 0.0122, 0.1321, 0.1726], ["O", "4c", 0.1179, 0.271, 0.8951], ["N", "4c", 0.1321, 0.3356, 0.1389], ["N", "4c", 0.2369, 0.6447, 0.102], ["H", "4c", -0.0092, 0.6767, 0.7735], ["H", "4c", 0.0034, 0.9075, 0.0603], ["H", "4c", 0.0321, 0.5589, 0.6986], ["H", "4c", 0.0476, 0.1185, 0.465], ["H", "4c", 0.0727, 0.4562, 0.354], ["H", "4c", 0.0817, 0.8169, 0.5426], ["H", "4c", 0.0922, 0.4603, 0.0655], ["H", "4c", 0.0966, 0.1554, 0.6863], ["H", "4c", 0.096, 0.2746, 0.1655], ["H", "4c", 0.1443, 0.8962, 0.4315], ["H", "4c", 0.1605, 0.3477, 0.6655], ["H", "4c", 0.1892, 0.6775, 0.2479], ["H", "4c", 0.1916, 0.185, 0.5175], ["H", "4c", 0.1952, 0.5243, 0.0269], ["H", "4c", 0.1983, 0.331, 0.3811], ["H", "4c", 0.2062, 0.8081, 0.7842], ["H", "4c", 0.214, 0.1913, 0.9014], ["H", "4c", 0.2352, 0.6432, 0.6359]], "relaxed_in": "r²SCAN+rVV10", "starting_structure": "a measured one from the Crystallography Open Database"}, "ground_state": {"method": "r²SCAN+rVV10", "program": "dft", "energy_above_hull_meV_per_atom": 95, "magnetic_order": "none"}, "notes_on_the_results": {"notes": ["Every transition is moved up by 1.19 eV, which makes the least direct gap 5.56 eV, as in HSE06. The band gap in HSE06 is 5.38 eV, and without phonons nothing is absorbed between the two.", "The transition across r²SCAN+rVV10's least direct gap, at a point near k = (0.1, 0.47, −0.1), is weak: its Kane energy 2|p|²/m is 0.02 eV, as a mean over polarisations. The first transition at that point whose mean Kane energy is 1 eV or more lies 2.06 eV higher.", "The polarisations' onsets lie close together: their spread, from where one reaches 1 per μm to where all do, is 0.06 eV.", "Up to 13 eV, the mean ε₂, smoothed, has a peak of 1.8 at 8.1 eV.", "The onsets share the error of HSE06's gap. In our tests on crystals other than halides to which it gave 4 to 6 eV, HSE06 missed 14 measured band gaps by 0.4 eV on average, nearly always too narrow, and 28 edges of absorption by as much, either way."]}, "run_times": {"this_property": ["HSE06 single point with band energies (63 atoms, 16 k-points, bands at 6 k-points): 91 s on 16 vCPUs (AMD EPYC).", "r²SCAN+rVV10 single point with independent-particle optics, 2 runs (63 atoms, 40 k-points): 42 s (1 k-point for the optics, 91 empty bands) and 6.5 min (139 empty bands) on 16 vCPUs (AMD EPYC).", "Together these used 2.3 vCPU-hours."]}}